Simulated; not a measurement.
{"formula": "BaCO3", "space_group": "Pnma", "property": "relaxed structure and ground state", "method": {"name": "BEEF-vdW", "program": "VASP 6.6.1", "in_general": "The crystal is relaxed with density functional theory in VASP, a plane-wave PAW code, using BEEF-vdW, a nonlocal van der Waals functional that was trained on molecules, solids and surfaces, with spin. DFT starts from a learned potential's guess (PET-MAD or PET-OMat) where that lies near the starting structure, and from the starting structure too where the guess goes far. A few collinear magnetic orders are tried wherever a moment survives, and the relaxation keeps the starting symmetry unless such an order lowers it. All this is at 0 K, for perfectly ordered crystals, without zero-point energy, spin–orbit coupling or a Hubbard U. VASP gives the energies, forces and stresses, and our own optimiser moves the atoms and the cell, with the stress corrected for the finite cutoff."}, "values": {"volume_Å3_per_atom": 16.05, "density_g_per_cm3": 4.08, "formation_energy_eV_per_atom": -2.331, "band_gap_eV": 4.56, "least_direct_gap_eV": 4.56, "magnetic_order": "none"}, "structure": {"cell": {"a": 6.636, "b": 5.388, "c": 8.978}, "sites": [["Ba", "4c", 0.2453, 0.25, 0.0834], ["C", "4c", 0.0791, 0.25, 0.7425], ["O", "4c", 0.0872, 0.25, 0.5981], ["O", "8d", 0.079, 0.0413, 0.815]], "relaxed_in": "BEEF-vdW", "starting_structure": "a measured one from the Crystallography Open Database", "before_relaxation": {"space_group": "Pnma", "cell": {"a": 6.434, "b": 5.315, "c": 8.904}, "sites": [["Ba", "4c", 0.2456, 0.25, 0.0836], ["C", "4c", 0.0783, 0.25, 0.7444], ["O", "4c", 0.0894, 0.25, 0.5989], ["O", "8d", 0.082, 0.0399, 0.8168]]}}, "measured": ["Measured at an unlisted temperature: a = 6.434 Å, b = 5.315 Å and c = 8.904 Å (Antao and Hassan, The Canadian Mineralogist, 2009; COD 9013804). The relaxed volume is 5.4% larger. In the measured cell, the relaxed fractional coordinates put every atom within 0.03 Å of its measured place."], "notes_on_the_results": {"notes": ["Relaxed BaCO₃: space group Pnma, 20 atoms in the primitive cell, 16.05 Å³ per atom, 4.08 g/cm³", "Neighbours: Ba has 9 O at 2.79 to 2.92 Å. C has 3 O at 1.30 Å. O1 has 1 C at 1.30 Å and 3 Ba (1 at 2.79 and 2 at 2.92 Å). O2 has 1 C at 1.30 Å and 3 Ba (1 at 2.82, 1 at 2.85 and 1 at 2.88 Å). The shortest Ba–C distance is 3.25 Å.", "Formation energy: −2.331 eV per atom, from bcc Ba (space group Im-3m), graphite (space group P6_3/mmc) and O₂ molecules.", "Magnetism: no moments survive from a start with parallel spins.", "Band gap (BEEF-vdW): 4.56 eV, direct, at Γ."]}, "run_times": {"this_calculation": ["VASP, BEEF-vdW single point, 2 runs (20 atoms): 80 s (18 k-points, spin-polarised, light settings) and 96 s (72 k-points) on 32 vCPUs (AMD EPYC).", "The learned potential PET-OMat, finite-difference Hessian to precondition DFT's relaxation (20 atoms): 11 s on 4 vCPUs (Intel Xeon).", "VASP, BEEF-vdW relaxation (20 atoms, 18 k-points, 3 steps): 2.7 min on 32 vCPUs (AMD EPYC).", "VASP, BEEF-vdW single point with band energies (20 atoms, 36 k-points, bands at 84 k-points): 3.7 min on 32 vCPUs (AMD EPYC).", "Together these used 5.0 vCPU-hours."]}}